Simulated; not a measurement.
{"formula": "Pr2Pd2O7", "space_group": "Fd-3m", "property": "effective masses", "method": {"name": "r²SCAN without spin–orbit coupling or phonons, as the bare bands' conductivity masses, averaged over each edge's carriers at 300 K", "program": "Our DFT code and BoltzTraP2 26.3.1"}, "notes": ["The distance to the next band is the least at one k-point, among the states within 0.1 eV of the edge.", "Real 4f levels, which are left out, can lie within the gap, and then take the place of a band edge.", "The remaining notes are on the crystal's structure and ground state.", "Pr is calculated as trivalent, with its 4f electrons held in the core, so their moment and levels are left out. Its PAW file is pslibrary's, regenerated with an added f projector that was set by agreement with VASP.", "Pr's filled 4f level can really lie above the anions' bands, and narrow the gap greatly."], "caution": "Some of these results are doubtful; see the notes after them.", "structure": {"origin_choice": 2, "cell": {"a": 10.453}, "sites": [["Pr", "16c", 0, 0, 0], ["Pd", "16d", 0.5, 0.5, 0.5], ["O", "8a", 0.125, 0.125, 0.125], ["O", "48f", 0.4187, 0.125, 0.125]], "relaxed_in": "r²SCAN", "starting_structure": "a calculated one from the Alexandria database"}, "values": {"electron_mass_mₑ": 0.96, "electron_density_of_states_mass_mₑ": 1.6, "effective_density_of_conduction_states_at_300_K_per_cm3": 4.9e+19, "conduction_bottom_at": "Γ", "distance_to_the_next_conduction_band_eV": 0.0, "hole_mass_mₑ": 1.9, "hole_density_of_states_mass_mₑ": 6.0, "effective_density_of_valence_states_at_300_K_per_cm3": 3.6e+20, "valence_top_at": "X", "distance_to_the_next_valence_band_eV": 0.0}, "ground_state": {"method": "r²SCAN", "program": "our DFT code", "energy_above_hull_meV_per_atom": 0, "magnetic_order_without_4f_moments": "none"}, "notes_on_the_results": {"notes": ["Two bands meet at the conduction bottom, to within 5 meV.", "Two bands meet at the valence top, to within 5 meV.", "The gap of these bands, 0.86 eV, is well under HSE06's, 2.12, so their edges may be other states than the real ones, or have other shapes.", "The remaining notes are on the crystal's structure and ground state.", "In our tests on compounds of Rh, Ir, Pd, Pt or Au with oxygen or a halogen, so narrow a gap in r²SCAN was typically 45 to 65% narrower than HSE06's, which may itself be too wide."], "on_the_method": {"known_error": "These bands' gap is far from HSE06's, which our tests don't cover, and a light band's mass can then be off by a factor of two or more."}}, "run_times": {"this_property": ["Our DFT code, r²SCAN single point with band energies (22 atoms, 5×5×5 k-mesh, bands at 16 k-points): 22 s on 4 vCPUs (Intel Xeon).", "Our DFT code, r²SCAN single point with band energies, 4 runs (22 atoms, 5×5×5 k-mesh): from 10 s (bands at 105 k-points) to 23 s (bands at 320 k-points) on 16 vCPUs, summing to 60 s.", "BoltzTraP2, band interpolation and Boltzmann transport (22 atoms, 7 bands, 177 irreducible k-points): 4 s on 4 vCPUs (Intel Xeon).", "Together these used 18 vCPU-minutes."]}}